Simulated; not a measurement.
{"material": "amorphous Hf₇₆Ta₂₄ oxide", "family": "optical oxide films and glasses", "design": {"base": "Hf", "second": "Ta", "second_percent": 24, "third": null, "third_percent": 0, "fourth": null, "fourth_percent": 0}, "nominal_atomic_percent": {"Hf": 24.36, "O": 67.95, "Ta": 7.69}, "method": "One cell of this glass, which learned potentials quenched from the melt and DFT then relaxed. One cell's values scatter about the glass's. Springs kept the hot anions from pairing. So fast a quench leaves more disorder than a real glass has, and the composition may really crystallise or unmix. VASP then calculated the cells in r²SCAN+rVV10 at one k-point, without spin. A cell counts as relaxed if no force is over 0.15 eV/Å. A learned potential proposes how the ions follow a strain or a field, and directions in which it slides are pinned. That can leave one cell's modulus a fifth too high. The moduli are Voigt's averages, an upper bound. Neighbours are counted within 1.32 times the cation's usual distance to its three nearest anions, and their means are over the cations. The mean bond length averages each kind of bond's median. The formation energy is from the elements' crystals and molecules, whose runs had their own cutoff and k-meshes, with no correction. The electrons' responses are plain r²SCAN's. The spectrum is of independent electrons on a finer mesh, with the empty bands raised by HSE06's shift. Tauc's line is fitted where α is 30,000 to 200,000 per cm, and no gap is given where it ends well below the cells' lowest transitions. The index is at 633 nm, from ε∞ in a finite field, with that spectrum's dispersion.", "check_against_measurements": {"summary": "Against measurements on dense films and bulk glasses of oxides and oxynitrides, this method's mean error, and its root-mean-square error in a change, were: density 1% low and 5% (45 cases); Young's modulus 18% low and 21% (29 cases); index 1% high and 3% (34 cases); dielectric constant κ 3% low and 37% (76 cases); Tauc gap 13% low and 23% (31 cases, and 1 with no value). Over amorphous materials of all sorts, they were 1% high and 2% for 50 bond lengths, and 1% high and 13% for 53 coordination numbers. No formation energy or thermal conductivity was compared.", "properties": {"density": {"bar": "met", "least_change_taken_as_resolved": "12%"}, "Young's modulus": {"bar": "missed, with an error in a change of 21% (23% among films), against a bar of 11% and 64% for predicting no change", "least_change_taken_as_resolved": "26%"}, "refractive index": {"bar": "missed, with an error in a change of 4.1% among films, against a bar of 3.5% and 19% for predicting no change", "least_change_taken_as_resolved": "7%"}, "dielectric constant κ": {"bar": "missed, with an error in a change of 37% (45% among films), against a bar of 15% and 90% for predicting no change", "least_change_taken_as_resolved": "57%"}, "Tauc gap": {"bar": "missed, with an error in a change of 23%, against a bar of 9% and 39% for predicting no change", "least_change_taken_as_resolved": "26%"}, "mean bond length": {"bar": "missed, with an error in a change of 2.7% among films, against a bar of 2% and 22% for predicting no change", "least_change_taken_as_resolved": "4%"}, "mean coordination number": {"bar": "missed, with an error in a change of 13% (15% among films), against a bar of 10% and 69% for predicting no change", "least_change_taken_as_resolved": "17%"}}}, "atoms_in_the_cell": {"Hf": 25, "O": 70, "Ta": 8}, "density_g_per_cm3": 9.33, "youngs_modulus_gpa": 175.067, "mean_coordination": 6.576, "mean_bond_length_angstrom": 2.101, "formation_energy_ev_per_atom": -3.554, "bulk_modulus_gpa": 153.304, "shear_modulus_gpa": 66.836, "failures": [], "structure_from_the_learned_potential": {"cubic_cell_side_angstrom": 10.814, "positions_angstrom": {"Hf": [[5.356, 1.707, 9.336], [2.696, 9.504, 3.803], [4.751, 9.389, 7.064], [8.181, 8.381, 5.688], [4.184, 5.788, 7.564], [8.87, 6.389, 0.643], [3.222, 1.39, 1.01], [1.546, 10.2, 8.831], [5.042, 3.543, 2.981], [10.046, 4.057, 9.148], [9.648, 3.257, 5.893], [7.364, 5.638, 8.311], [7.668, 3.294, 0.501], [0.009, 0.311, 6.175], [0.665, 7.257, 7.247], [0.669, 3.95, 1.711], [2.771, 6.574, 2.327], [9.105, 0.505, 10.566], [1.609, 6.194, 9.989], [4.387, 4.902, 10.743], [7.357, 8.86, 9.102], [0.465, 1.019, 2.991], [6.198, 0.085, 1.534], [2.448, 2.861, 7.936], [8.226, 4.458, 3.314]], "O": [[10.6, 5.104, 0.132], [4.543, 2.403, 7.512], [3.805, 9.849, 5.409], [9.496, 6.146, 2.672], [7.041, 2.292, 7.961], [8.956, 4.41, 7.465], [9.56, 3.436, 2.084], [1.348, 3.0, 3.583], [4.744, 0.207, 10.806], [4.88, 1.31, 2.368], [5.997, 0.068, 8.366], [6.627, 1.088, 5.745], [9.438, 1.614, 7.157], [3.458, 7.148, 10.554], [3.453, 4.855, 3.746], [9.0, 10.223, 6.01], [9.906, 7.239, 5.865], [2.421, 10.198, 10.805], [10.169, 1.603, 4.632], [5.852, 3.506, 10.334], [3.321, 1.948, 9.694], [6.862, 9.438, 6.883], [6.293, 5.324, 3.629], [7.902, 7.17, 9.905], [0.005, 5.983, 8.603], [7.051, 1.364, 0.102], [9.785, 8.297, 0.784], [7.893, 7.364, 7.482], [9.368, 0.489, 1.785], [9.867, 4.841, 4.645], [3.416, 9.619, 8.57], [0.924, 3.282, 6.263], [4.762, 5.942, 1.66], [1.12, 10.577, 4.626], [7.539, 7.693, 1.941], [7.336, 10.142, 3.008], [1.491, 0.972, 7.565], [5.272, 8.995, 1.408], [0.579, 9.323, 7.223], [1.191, 6.036, 5.601], [3.142, 4.716, 9.121], [1.192, 2.074, 1.221], [0.248, 9.801, 2.303], [3.962, 3.287, 1.28], [4.184, 7.683, 3.507], [4.843, 2.849, 4.806], [5.479, 8.587, 9.498], [0.986, 3.284, 9.145], [9.418, 8.432, 3.827], [1.136, 5.44, 3.162], [2.727, 8.675, 1.755], [0.097, 10.509, 10.305], [6.939, 2.988, 2.438], [3.143, 4.358, 6.441], [2.435, 6.814, 7.949], [2.352, 5.033, 0.803], [6.734, 7.758, 4.519], [6.047, 4.777, 6.893], [4.804, 7.482, 6.82], [1.05, 8.221, 9.627], [1.433, 7.827, 3.816], [9.293, 2.475, 10.251], [5.503, 5.821, 9.164], [1.103, 7.073, 1.063], [8.255, 4.781, 9.938], [7.755, 9.788, 0.311], [2.471, 0.39, 2.662], [7.721, 3.418, 5.126], [8.621, 10.43, 8.753], [7.535, 5.144, 1.424]], "Ta": [[0.932, 8.956, 0.749], [6.024, 2.913, 6.232], [1.935, 4.384, 4.864], [7.667, 0.54, 7.199], [8.845, 9.344, 2.209], [4.091, 8.973, 10.73], [10.64, 6.748, 4.102], [5.947, 7.115, 2.944]]}}, "structure_relaxed_by_dft": {"cubic_cell_side_angstrom": 10.775, "positions_angstrom": {"Hf": [[5.338, 1.697, 9.31], [2.682, 9.474, 3.769], [4.74, 9.376, 7.02], [8.156, 8.39, 5.651], [4.204, 5.747, 7.544], [8.87, 6.348, 0.608], [3.24, 1.343, 1.043], [1.559, 10.196, 8.813], [5.018, 3.87, 3.005], [9.968, 4.005, 9.075], [9.572, 3.233, 5.835], [7.369, 5.631, 8.278], [7.669, 3.258, 0.542], [0.022, 0.328, 6.161], [0.604, 7.26, 7.333], [0.656, 3.936, 1.719], [2.729, 6.545, 2.343], [9.079, 0.478, 10.499], [1.587, 5.984, 9.925], [4.452, 4.887, 10.718], [7.341, 8.823, 9.051], [0.423, 1.008, 2.957], [6.18, 0.004, 1.5], [2.467, 2.88, 7.943], [8.183, 4.479, 3.291]], "O": [[10.533, 5.016, 0.16], [4.508, 2.341, 7.468], [3.747, 9.861, 5.405], [9.481, 6.111, 2.646], [7.013, 2.298, 7.939], [8.908, 4.41, 7.404], [9.475, 3.388, 2.076], [1.322, 2.988, 3.603], [4.752, 0.148, 10.714], [4.777, 1.003, 2.358], [6.033, 0.055, 8.378], [6.588, 1.087, 5.711], [9.409, 1.649, 7.163], [3.472, 7.033, 10.507], [3.402, 4.981, 3.809], [8.978, 10.214, 5.987], [9.869, 7.249, 5.895], [2.428, 10.14, 10.762], [10.106, 1.601, 4.617], [5.867, 3.47, 10.273], [3.278, 1.902, 9.666], [6.821, 9.43, 6.821], [6.327, 5.445, 3.651], [7.875, 7.123, 9.848], [10.581, 6.066, 8.68], [7.054, 1.338, 0.127], [9.772, 8.241, 0.722], [7.833, 7.369, 7.432], [9.362, 0.492, 1.756], [9.824, 4.842, 4.643], [3.415, 9.569, 8.543], [0.871, 3.286, 6.29], [4.755, 5.871, 1.753], [1.074, 10.518, 4.599], [7.58, 7.671, 1.927], [7.356, 10.091, 2.977], [1.432, 1.048, 7.611], [5.296, 8.819, 1.355], [0.595, 9.331, 7.205], [1.154, 6.029, 5.628], [3.326, 4.603, 9.097], [1.198, 2.077, 1.222], [0.227, 9.709, 2.27], [4.071, 3.233, 1.333], [4.136, 7.742, 3.49], [4.822, 2.931, 4.729], [5.456, 8.518, 9.392], [1.12, 3.748, 9.121], [9.396, 8.386, 3.828], [1.104, 5.409, 3.173], [2.712, 8.613, 1.705], [0.11, 10.448, 10.267], [6.827, 3.049, 2.444], [3.133, 4.308, 6.431], [2.346, 6.588, 7.963], [2.373, 4.933, 0.832], [6.666, 7.862, 4.481], [6.02, 4.754, 6.873], [4.693, 7.471, 6.782], [1.091, 8.167, 9.538], [1.43, 7.783, 3.777], [9.311, 2.44, 10.198], [5.538, 5.83, 9.144], [1.107, 6.973, 1.012], [8.235, 4.731, 9.899], [7.756, 9.716, 0.264], [2.378, 0.361, 2.629], [7.659, 3.423, 5.091], [8.633, 10.376, 8.684], [7.49, 5.141, 1.39]], "Ta": [[0.94, 8.869, 0.696], [5.976, 2.895, 6.176], [1.871, 4.377, 4.899], [7.645, 0.556, 7.18], [8.868, 9.287, 2.178], [4.072, 8.878, 10.633], [10.592, 6.73, 4.121], [5.917, 7.238, 2.894]]}}, "run_times": ["melt and quench on the learned potential PET-MAD-S 1.6 (with VASP's single points, to correct its pressure), 6 runs (100 to 103 atoms): 6,326 to 9,209 s each on 4 vCPUs (AMD EPYC, Intel Xeon).", "r²SCAN+rVV10 relaxation in VASP, 6 runs (100 to 103 atoms): 501 to 1,853 s each on 16 vCPUs (AMD EPYC, Intel Xeon).", "r²SCAN response to a field in VASP, 4 runs (100 to 103 atoms): 961 to 1,873 s each on 16 vCPUs (AMD EPYC, Intel Xeon).", "r²SCAN+rVV10 force constants in VASP, 4 runs (100 to 103 atoms): 586 to 810 s each on 16 vCPUs (AMD EPYC, Intel Xeon).", "r²SCAN+rVV10 elastic constants in VASP, with no result: 1,499 s on 16 vCPUs (AMD EPYC).", "HSE06 levels in VASP, 4 runs (100 to 103 atoms): 308 to 365 s each on 16 vCPUs (AMD EPYC, Intel Xeon).", "r²SCAN optical spectrum in VASP, 4 runs (100 to 103 atoms): 833 to 1,070 s each on 16 vCPUs (AMD EPYC).", "r²SCAN+rVV10 elastic constants in VASP, 5 runs (103 atoms): 929 to 1,603 s each on 16 vCPUs (AMD EPYC, Intel Xeon)."]}